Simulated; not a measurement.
{"title": "Ligand's swap with surface hydrogen, on Si(100)-(2×1), with one H on each dimer atom: GaEt₃ swaps Et for the hydrogen of Si–H", "sort": "ligand's swap with surface hydrogen", "process": "Steps of this sort occur in area-selective deposition. These molecules and this surface are one of many combinations that were calculated for comparison, and need not be a working process.", "equation": "Si–H* + GaEt₃ → Si–Et* + GaHEt₂", "notation": "A star marks what is bound to the surface. Et is ethyl.", "surface": "Si(100)-(2×1), with one H on each dimer atom", "molecules": ["GaEt₃, triethylgallium (TEGa)"], "series": [{"series": "on Si(100)-(2×1), with one H on each dimer atom: MEt₃ swaps Et for the hydrogen of Si–H", "what_changes": "the central atom M", "here": "Ga"}, {"series": "on Si(100)-(2×1), with one H on each dimer atom: GaL₃ swaps L for the hydrogen of Si–H", "what_changes": "the ligand L", "here": "Et"}], "method": {"slab": "The slab was cut from the bulk crystal, with 7 atomic layers and an H-capped back. The lowest 2 layers and their H are held. The cell has r²SCAN+rVV10's own lattice constants. This is the flat monohydride, whereas a wafer that was last cleaned in HF is rougher and richer in H. For this record DFT relaxed all but the 32 held atoms of the slab's 80 (Si₅₆H₂₄), in a periodic cell of 10.87 by 10.87 Å at 90° (1.18 nm²) that is 27.5 Å high. Any DFT that went into making the slab beforehand, as for its lattice constants, was done in our DFT code, another plane-wave PAW code.", "dft": "Plane-wave PAW DFT in VASP 6.6.1, with a cutoff of 500 eV, a 2×2 mesh of k-points shifted from Γ by 0.5 and 0.5 of a step, Gaussian smearing of 0.01 eV and a dipole correction. Each gas is one molecule in a box, at the same cutoff. The PAW datasets are VASP's C_GW_new, Ga_d, H_GW and Si, whose projectors are applied in real space on slabs. Structures were converged on r²SCAN+rVV10's own forces, to 0.03 eV/Å unless a doubt says otherwise, by our optimiser, in which a learned potential only chooses the next point. Each energy is then a single point from a fresh start, with its total moment held at a whole number. Where a closed shell on a slab had orbitals that polarise easily, or a narrow gap, a start with opposed moments was tried too, and a triplet if that won, if the gap was narrow or, in r²SCAN+rVV10, if one atom had filled and empty levels close together. A molecule with a small gap was tried at other total moments. Other methods began from r²SCAN+rVV10's moments, and on a slab kept an open shell's total. The lowest state is given, and that search can miss a lower one. The values in HSE06-D3(BJ), rev-vdW-DF2 and RPBE are such single points on r²SCAN+rVV10's structures, and not those methods' own minima or saddles. RPBE has no dispersion term, so can put a state that dispersion binds, as it does a large adsorbed molecule, far too high. Short launches in RPBE start each run, seed its spins, and print the charges of r²SCAN+rVV10's orbitals, which they then hold still. Their energies and forces, of which VASP can warn, aren't used.", "search": "Paths were searched with the potential PET-MAD (PET-MAD-S 1.6, learned from r²SCAN without spin), with D3(BJ) added. From 2 choices of reacting atoms it relaxed 288 poses with the bonds half made, tried to climb from 34 of them to saddles, and drove the bonds from 20 other starts, and found 19 paths, repeats included. A second learned potential made 192 further searches for saddles and relaxed 200 poses of the adsorbed gas. 5 of the lowest paths were then tried in DFT. The record gives one that runs downhill from the gas if there is one, and otherwise the lowest, preferring those without side reactions. Each saddle has a negative curvature in DFT, and was followed down on both sides. A lower path, or another reaction altogether, may exist. Any barrier between the gas and the path's start wasn't searched for in DFT.", "clusters": "A value “on a cluster” is the slab's in HSE06-D3(BJ), plus the named method's less HSE06-D3(BJ)'s on C6H29GaSi5, which is cut from each structure around the reacting atoms, with H on its 11 cut bonds. A gas is its own cluster. Those runs are PySCF's, all-electron and scalar-relativistic (X2C), with density fitting and no counterpoise correction. The functionals are in x2c-TZVPPall with added diffuse functions, and the VV10 and rVV10 terms are evaluated on densities that were converged without them. Whatever the cluster leaves out, such as most of a molecule's binding by dispersion, stays the hybrid's. As a test of the cut, the change from r²SCAN+rVV10 to HSE06-D3(BJ) in the barrier differs by 0.02 eV between cluster and slab, or 2% of that value. In six other cases, ωB97M-V's values on a cluster lay a mean 0.07 eV (6%) from its values on the whole slab in our DFT code, mostly binding more, and 0.19 eV (25%) for one adsorption.", "zero_point_terms": "They are harmonic, from the vibrations of 20 atoms at and around the reacting bonds, with all the others held. Each is for r²SCAN+rVV10's own states, and needn't suit a method whose value is between others. None is given for a value whose free molecule isn't wholly among those atoms. DFT's are from central differences of 0.03 Å, which soften the turning of an X–H, so that a free H₂'s or HF's reads up to about 200i cm⁻¹. "}, "known_errors": ["This sort of step hasn't been checked against measurements. Where 17 of our saddles' energies from the gas were set against experiments, mostly for small molecules on silicon and metals, r²SCAN+rVV10 was off by 0.38 eV on average (70% of their mean size), and too low in 16. On the same structures the error was 0.30 eV (55%) in rev-vdW-DF2, 0.28 eV (51%) in RPBE. These checks, and any counts of repeated searches, are from calculations in our DFT code, another code. On our DFT code's structures for 81 cases, VASP's barriers and energies differed from that code's by a mean 0.016 eV in r²SCAN+rVV10 (1.4% of their mean size), by 0.009 eV or less in HSE06-D3(BJ) and RPBE (under 1%), and by 0.031 eV in rev-vdW-DF2 (3%). In the 38 quickest of 64 cases that were repeated whole, r²SCAN+rVV10's values differed by a median 0.013 eV (1%). But three of those searches ended with another path or site, and had values up to fourfold, or 1.5 eV, apart.", "In 97 random steps of this kind, searched with one potential, a second search with twice the tries found a path more than 0.1 eV lower, or one with no barrier, in 16, where barriers averaged 0.9 eV. Three slower ones hadn't ended, and neither search can find a mechanism that wasn't among its routes.", "In our DFT code, a finer k-mesh moved barriers and reaction energies by under 0.01 eV on average (under 1%), and by 0.17 eV at most.", "Energies are electronic ones, extrapolated to no smearing, with no zero-point, thermal or entropy terms and no spin–orbit coupling. They hold for this slab and coverage, and the slab's size wasn't varied for this case."], "reacting_bonds": {"site_and_mechanism": "at a SiH bonded to three Si", "bonds_to_form": ["Si55–C83", "Ga81–H79"], "bonds_to_break": ["Si55–H79"], "bonds_free_to_break_or_stay": ["Ga81–C83"]}, "outcome": "One saddle was found on the path.", "values": [{"quantity": "barrier", "definition": "The energy of the saddle less that of the path's start.", "eV": {"r²SCAN+rVV10": 1.09, "HSE06-D3(BJ)": 1.15, "rev-vdW-DF2": 1.07, "RPBE": 1.47, "ωB97M-V on a cluster": 1.24}, "agreement": "The slab's 3 methods with dispersion span 0.08 eV, or 7% of r²SCAN+rVV10's value.", "zero_point_term_to_add_eV": {"r²SCAN+rVV10": 0.02}}, {"quantity": "saddle's energy from the gas", "definition": "The energy of the saddle less that of the reactants apart. It's negative where the saddle lies below the gas's level.", "eV": {"r²SCAN+rVV10": 0.47, "HSE06-D3(BJ)": 0.39, "rev-vdW-DF2": 0.43, "RPBE": 1.87, "ωB97M-V on a cluster": 0.55}, "agreement": "The slab's 3 methods with dispersion agree on the sign, and span 0.08 eV, or 17% of r²SCAN+rVV10's value. RPBE, without dispersion, has the same sign as r²SCAN+rVV10."}, {"quantity": "reverse barrier", "definition": "The energy of the saddle less that of the path's end.", "eV": {"r²SCAN+rVV10": 1.13, "HSE06-D3(BJ)": 1.19, "rev-vdW-DF2": 1.07, "RPBE": 1.19, "ωB97M-V on a cluster": 1.31}, "agreement": "The slab's 3 methods with dispersion span 0.12 eV, or 11% of r²SCAN+rVV10's value.", "zero_point_term_to_add_eV": {"r²SCAN+rVV10": -0.02}}, {"quantity": "largest rise", "definition": "Each method's own largest rise from one state to a later one, between the reactants and the products, among the states that it calculated. In r²SCAN+rVV10 it's from the path's start to the saddle.", "eV": {"r²SCAN+rVV10": 1.09, "HSE06-D3(BJ)": 1.15, "rev-vdW-DF2": 1.07, "RPBE": 1.87, "ωB97M-V on a cluster": 1.24}, "agreement": "The slab's 3 methods with dispersion span 0.08 eV, or 7% of r²SCAN+rVV10's value.", "zero_point_term_to_add_eV": {"r²SCAN+rVV10": 0.02}}, {"quantity": "adsorption energy", "definition": "The energy of the path's start less that of the reactants apart. It's negative where the gas binds, before it reacts. Only places near the reacting sites were searched.", "eV": {"r²SCAN+rVV10": -0.63, "HSE06-D3(BJ)": -0.76, "rev-vdW-DF2": -0.64, "RPBE": 0.4, "ωB97M-V on a cluster": -0.69}, "agreement": "The slab's 3 methods with dispersion agree on the sign, and span 0.13 eV, or 21% of r²SCAN+rVV10's value. RPBE, without dispersion, has the opposite sign to r²SCAN+rVV10."}, {"quantity": "reaction energy", "definition": "The energy of the products apart less that of the reactants apart. It's negative where the step releases energy. The surface after was relaxed from this path's end, and may not be in its lowest form.", "eV": {"r²SCAN+rVV10": -0.21, "HSE06-D3(BJ)": -0.28, "rev-vdW-DF2": -0.25, "RPBE": -0.04, "ωB97M-V on a cluster": -0.26}, "agreement": "The slab's 3 methods with dispersion agree on the sign, and span 0.07 eV, or 33% of r²SCAN+rVV10's value. RPBE, without dispersion, has the same sign as r²SCAN+rVV10."}, {"quantity": "reaction energy to the lowest product found", "definition": "The same equation's energy, to the lowest product of a separate search over sites and conformers, which a learned potential proposed and DFT relaxed. No path to that product was calculated. This case's series take this value. Its route or site, before it relaxed: at a SiH bonded to three Si. In it Si55 is bonded to C90, Si42, Si47 and Si54; C90 is bonded to H94, H95, C89 and Si55. It's the lower of the two in r²SCAN+rVV10, but in RPBE the product of the plain reaction energy lies lower.", "eV": {"r²SCAN+rVV10": -0.27, "HSE06-D3(BJ)": -0.32, "rev-vdW-DF2": -0.29, "RPBE": 0.01}, "agreement": "The slab's 3 methods with dispersion agree on the sign, and span 0.05 eV, or 19% of r²SCAN+rVV10's value."}, {"quantity": "reaction energy before anything leaves", "definition": "The energy of the path's end less that of the reactants apart.", "eV": {"r²SCAN+rVV10": -0.66, "HSE06-D3(BJ)": -0.81, "rev-vdW-DF2": -0.65, "RPBE": 0.68, "ωB97M-V on a cluster": -0.76}, "agreement": "The slab's 3 methods with dispersion agree on the sign, and span 0.16 eV, or 24% of r²SCAN+rVV10's value. RPBE, without dispersion, has the opposite sign to r²SCAN+rVV10."}, {"quantity": "desorption energy of what leaves", "definition": "The energy of the products apart less that of the path's end. It includes the surface's relaxation afterwards, and no barrier to it was searched for.", "eV": {"r²SCAN+rVV10": 0.45, "HSE06-D3(BJ)": 0.53, "rev-vdW-DF2": 0.4, "RPBE": -0.72, "ωB97M-V on a cluster": 0.5}, "agreement": "The slab's 3 methods with dispersion agree on the sign, and span 0.13 eV, or 29% of r²SCAN+rVV10's value. RPBE, without dispersion, has the opposite sign to r²SCAN+rVV10."}], "rate_constants": {"about": "log₁₀ of rates in s⁻¹ over one saddle at one site, by harmonic transition-state theory. Each takes its method's energies, and r²SCAN+rVV10's quantum vibrations of the atoms that the zero-point terms cover, with those under 50 cm⁻¹ raised to that. The spread is that of the methods with dispersion. It isn't the whole error, since tunnelling, other paths, anharmonic motion and the other atoms' entropy are left out. None is given where a barrier is too low for the theory, or from a molecule that the method binds by under 3kT. They haven't been checked against measurements, and aren't rates of growth or etching.", "tables": [{"of": "From the path's start over the saddle. The molecule can desorb instead, so this doesn't rank gases by how readily they react.", "rates": [{"celsius": 100, "log10_per_second": {"r²SCAN+rVV10": -3.3, "HSE06-D3(BJ)": -4.1, "rev-vdW-DF2": -3.0, "RPBE": null, "ωB97M-V on a cluster": -5.4}, "spread_in_decades": 2.4}, {"celsius": 200, "log10_per_second": {"r²SCAN+rVV10": -0.2, "HSE06-D3(BJ)": -0.8, "rev-vdW-DF2": 0.0, "RPBE": null, "ωB97M-V on a cluster": -1.8}, "spread_in_decades": 1.8}, {"celsius": 300, "log10_per_second": {"r²SCAN+rVV10": 1.9, "HSE06-D3(BJ)": 1.4, "rev-vdW-DF2": 2.0, "RPBE": null, "ωB97M-V on a cluster": 0.5}, "spread_in_decades": 1.5}, {"celsius": 400, "log10_per_second": {"r²SCAN+rVV10": 3.3, "HSE06-D3(BJ)": 2.9, "rev-vdW-DF2": 3.4, "RPBE": null, "ωB97M-V on a cluster": 2.2}, "spread_in_decades": 1.2}]}, {"of": "Backwards from the path's end over the saddle. The molecule can desorb instead, so this doesn't rank gases by how readily they react.", "rates": [{"celsius": 100, "log10_per_second": {"r²SCAN+rVV10": -2.6, "HSE06-D3(BJ)": -3.4, "rev-vdW-DF2": -1.8, "RPBE": null, "ωB97M-V on a cluster": -5.0}, "spread_in_decades": 3.2}, {"celsius": 200, "log10_per_second": {"r²SCAN+rVV10": 0.6, "HSE06-D3(BJ)": -0.1, "rev-vdW-DF2": 1.2, "RPBE": null, "ωB97M-V on a cluster": -1.3}, "spread_in_decades": 2.5}, {"celsius": 300, "log10_per_second": {"r²SCAN+rVV10": 2.7, "HSE06-D3(BJ)": 2.1, "rev-vdW-DF2": 3.2, "RPBE": null, "ωB97M-V on a cluster": 1.1}, "spread_in_decades": 2.1}, {"celsius": 400, "log10_per_second": {"r²SCAN+rVV10": 4.2, "HSE06-D3(BJ)": 3.7, "rev-vdW-DF2": 4.6, "RPBE": null, "ωB97M-V on a cluster": 2.8}, "spread_in_decades": 1.8}]}]}, "notes": ["HSE06-D3(BJ)'s exact exchange is on VASP's coarser grid (PRECFOCK = Fast). "], "states": {"about": "All of these are r²SCAN+rVV10's, unless a key names another method. An atom's number is its place in the cell, and a bonded neighbour is any atom within about 1.3 times the sum of the covalent radii, which at a saddle can be a mere contact. Energies count from the surface before the step, with any arriving gas far away. An imaginary wavenumber is from DFT's curvature along a direction that the optimiser's model gave, so its size is roughly a lower limit. Stiff vibrations are the harmonic ones above 1300 cm⁻¹, of the atoms around the reacting bonds alone. A slab's gap and edges are those of the whole thin slab at its k-points, surface states and underside included, so they aren't the material's own. Those points omit Γ, so they can overstate even the slab's gap, and serve only to compare states. Where a molecule has no bound empty level, its LUMO is a state of its box. The dipole is the whole cell's, and is positive where its positive end is on top. Bader's charges are left out where their basins were doubtful, and on a slab with covalent bonds between like atoms, where their signs can mislead. Hirshfeld's are on another scale, and are usually several times smaller. ", "in_order": [{"state": "the surface before the step", "is": "a minimum", "lengths_Å": {"Si55–H79": 1.49}, "stiff_vibrations_per_cm": [2153, 2160], "bonded_neighbours_Å": {"Si55": "H79 1.49, Si47 2.35, Si42 2.36, Si54 2.41", "H79": "Si55 1.49"}, "hirshfeld_charges_e": {"Si55": 0.07, "H79": -0.07}, "gap_eV": {"r²SCAN+rVV10": 1.69, "HSE06-D3(BJ)": 2.12}, "band_edges_from_the_vacuum_eV": {"r²SCAN+rVV10": {"highest_filled": -5.25, "lowest_empty": -3.56}, "HSE06-D3(BJ)": {"highest_filled": -5.5, "lowest_empty": -3.38}}, "dipole_e_Å": 0.04}, {"state": "the arriving gas", "is": "a molecule of GaC₆H₁₅", "lengths_Å": {"Ga81–C83": 1.97}, "bonded_neighbours_Å": {"Ga81": "C90 1.97, C97 1.97, C83 1.97", "C83": "H88 1.10, H87 1.10, C82 1.53, Ga81 1.97"}, "hirshfeld_charges_e": {"Ga81": 0.46, "C83": -0.18}, "homo_lumo_gap_eV": {"r²SCAN+rVV10": 4.76, "HSE06-D3(BJ)": 5.5}}, {"state": "the path's start", "is": "a minimum", "energy_eV": -0.63, "lengths_Å": {"Si55–C83": 4.11, "Ga81–H79": 2.06, "Si55–H79": 1.5, "Ga81–C83": 1.98}, "bonded_neighbours_Å": {"Si55": "H79 1.50, Si47 2.35, Si42 2.35, Si54 2.40", "H79": "Si55 1.50", "Ga81": "C83 1.98, C90 1.99, C97 1.99", "C83": "H88 1.10, H87 1.10, C82 1.53, Ga81 1.98"}, "hirshfeld_charges_e": {"Si55": 0.09, "H79": -0.07, "Ga81": 0.39, "C83": -0.18}, "gap_eV": {"r²SCAN+rVV10": 1.68, "HSE06-D3(BJ)": 2.12}, "dipole_e_Å": -0.05}, {"state": "the saddle", "is": "a saddle", "energy_eV": 0.47, "lengths_Å": {"Si55–C83": 2.51, "Ga81–H79": 1.68, "Si55–H79": 1.69, "Ga81–C83": 2.15}, "angles_deg": {"H79–Si55–C83": 86, "Ga81–C83–Si55": 70, "Si55–H79–Ga81": 105, "C83–Ga81–H79": 99}, "bonded_neighbours_Å": {"Si55": "H79 1.69, Si42 2.36, Si47 2.37, Si54 2.53, Ga81 2.68", "H79": "Ga81 1.68, Si55 1.69", "Ga81": "H79 1.68, C90 1.97, C97 1.98, C83 2.15, Si55 2.68", "C83": "H88 1.09, H87 1.11, C82 1.52, Ga81 2.15"}, "hirshfeld_charges_e": {"Si55": 0.12, "H79": -0.09, "Ga81": 0.33, "C83": -0.14}, "gap_eV": {"r²SCAN+rVV10": 1.64, "HSE06-D3(BJ)": 2.08}, "dipole_e_Å": 0.23}, {"state": "the path's end", "is": "a minimum", "energy_eV": -0.66, "lengths_Å": {"Si55–C83": 1.9, "Ga81–H79": 1.59, "Si55–H79": 2.89, "Ga81–C83": 3.22}, "bonded_neighbours_Å": {"Si55": "C83 1.90, Si42 2.36, Si47 2.37, Si54 2.40", "H79": "Ga81 1.59", "Ga81": "H79 1.59, H76 1.94, C90 1.98, C97 1.99", "C83": "H87 1.09, H88 1.10, C82 1.53, Si55 1.90"}, "hirshfeld_charges_e": {"Si55": 0.12, "H79": -0.13, "Ga81": 0.33, "C83": -0.14}, "gap_eV": {"r²SCAN+rVV10": 1.67, "HSE06-D3(BJ)": 2.1}, "dipole_e_Å": 0.14, "other_bonds_since_the_reactants": "H76–Ga81 formed"}, {"state": "the surface after the step", "is": "a minimum", "lengths_Å": {"Si55–C83": 1.9}, "bonded_neighbours_Å": {"Si55": "C83 1.90, Si42 2.36, Si47 2.37, Si54 2.41", "C83": "H87 1.10, H88 1.10, C82 1.53, Si55 1.90"}, "hirshfeld_charges_e": {"Si55": 0.12, "C83": -0.15}, "gap_eV": {"r²SCAN+rVV10": 1.68, "HSE06-D3(BJ)": 2.11}, "band_edges_from_the_vacuum_eV": {"r²SCAN+rVV10": {"highest_filled": -5.05, "lowest_empty": -3.37}, "HSE06-D3(BJ)": {"highest_filled": -5.3, "lowest_empty": -3.18}}, "dipole_e_Å": 0.17}, {"state": "the leaving gas", "is": "a molecule of GaC₄H₁₁", "lengths_Å": {"Ga81–H79": 1.57}, "stiff_vibrations_per_cm": [1428, 1433, 1912, 2997, 3000, 3033, 3035], "bonded_neighbours_Å": {"H79": "Ga81 1.57", "Ga81": "H79 1.57, C97 1.97, C90 1.97"}, "hirshfeld_charges_e": {"H79": -0.14, "Ga81": 0.43}, "homo_lumo_gap_eV": {"r²SCAN+rVV10": 4.54, "HSE06-D3(BJ)": 5.26}}]}, "structures": {"about": "Positions in Å of the reacting groups and the atoms that hold them, with the vacuum along +z. The slab is periodic in its plane, so two bonded atoms may be printed a cell apart. The minima and saddles are r²SCAN+rVV10's.", "the path's start": "Si42 6.86 9.43 13.71; Si47 9.60 12.17 13.72; Si54 10.38 8.65 14.93; Si55 8.68 10.35 14.89; H76 5.28 13.74 16.33; H79 8.32 10.69 16.31; Ga81 7.45 11.57 17.95; C82 10.15 10.76 18.80; C83 8.68 10.42 18.99; H84 10.45 10.68 17.75; H85 10.37 11.79 19.11; H86 10.82 10.10 19.37; H87 8.40 10.51 20.05; H88 8.49 9.37 18.74; C89 7.27 14.39 18.55; C90 7.99 13.45 17.58; H91 7.50 14.15 19.59; H92 7.56 15.44 18.40; H93 6.19 14.34 18.43; H94 7.76 13.72 16.54; H95 9.08 13.55 17.69; C96 5.11 9.87 18.55; C97 5.57 11.00 17.64; H98 5.77 9.00 18.49; H99 5.10 10.18 19.60; H100 4.10 9.52 18.31; H101 4.91 11.87 17.74; H102 5.49 10.70 16.58", "the saddle": "Si42 6.87 9.43 13.72; Si47 9.60 12.14 13.70; Si54 10.34 8.68 14.95; Si55 8.55 10.47 15.01; H76 5.28 13.75 16.34; H79 7.44 11.69 15.40; Ga81 7.27 11.60 17.07; C82 10.14 10.53 17.81; C83 8.73 10.08 17.49; H84 10.78 10.62 16.92; H85 10.15 11.50 18.30; H86 10.64 9.82 18.48; H87 8.15 10.05 18.43; H88 8.67 9.05 17.14; C89 7.91 13.23 19.38; C90 8.01 13.26 17.85; H91 8.47 12.40 19.81; H92 8.30 14.15 19.83; H93 6.87 13.13 19.71; H94 7.43 14.10 17.45; H95 9.04 13.40 17.52; C96 5.42 9.86 18.59; C97 5.47 10.84 17.42; H98 6.05 8.99 18.42; H99 5.76 10.33 19.52; H100 4.40 9.49 18.76; H101 4.80 11.69 17.60; H102 5.11 10.36 16.50", "the path's end": "Si42 6.90 9.43 13.74; Si47 9.57 12.12 13.80; Si54 10.43 8.60 14.87; Si55 8.71 10.26 15.01; H76 5.09 13.97 16.36; H79 7.16 12.61 15.71; Ga81 6.50 12.87 17.13; C82 9.40 11.10 17.69; C83 8.40 10.28 16.88; H84 10.43 10.80 17.48; H85 9.33 12.17 17.44; H86 9.23 10.99 18.77; H87 7.37 10.59 17.08; H88 8.45 9.23 17.19; C89 7.31 13.96 19.76; C90 7.33 14.26 18.27; H91 7.81 13.01 20.00; H92 7.82 14.74 20.34; H93 6.29 13.89 20.14; H94 6.82 15.21 18.07; H95 8.36 14.41 17.91; C96 5.50 10.86 19.13; C97 5.17 11.54 17.79; H98 6.47 10.35 19.11; H99 5.54 11.58 19.95; H100 4.75 10.10 19.39; H101 4.21 12.06 17.88; H102 5.03 10.78 17.01"}, "run_times": ["search for the step's paths with the learned potential PET-MAD and D3(BJ) (102 atoms): 4,447 s on 16 vCPUs (AMD EPYC).", "first guesses at the step's saddles with the learned potential PET-MAD and D3(BJ) (102 atoms): 267 s on 16 vCPUs (Intel Xeon).", "searches for saddles and their ends with a learned potential, and not DFT, 3 runs (102 atoms): 26 to 114 s each on one shared H100.", "relaxations with a learned potential, and not DFT, 2 runs (86 to 102 atoms): 23 to 42 s each on one shared H100.", "checks of the proposed structures with the learned potential PET-MAD and D3(BJ), 2 runs (102 atoms): 53 to 150 s each on 8 vCPUs (AMD EPYC).", "search for the lowest product with the learned potential PET-MAD and D3(BJ) (102 atoms): 381 s on 16 vCPUs (AMD EPYC).", "single points of a molecule or a capped cluster in HSE06-D3(BJ), ωB97M-V, r²SCAN+rVV10, in a triple-zeta basis, in PySCF, 4 runs (16 to 25 atoms): 73 to 199 s each on 8 vCPUs (AMD EPYC, Intel Xeon).", "single points of a molecule or a capped cluster in HSE06-D3(BJ), ωB97M-V, r²SCAN+rVV10, in a triple-zeta basis, in PySCF, 3 runs (41 atoms): 388 to 409 s each on 16 vCPUs (AMD EPYC)."]}